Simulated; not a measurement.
{"formula": "CsBaNbSe4", "space_group": "P2_1/m", "property": "effective masses", "method": {"name": "r²SCAN+rVV10 without spin–orbit coupling or phonons, as the bare bands' conductivity masses, averaged over each edge's carriers at 300 K", "program": "The DFT code and BoltzTraP2 26.3.1", "known_error": "In our tests against HSE06 with spin–orbit coupling, r²SCAN's mean masses were 8% off for the electrons of 12 semiconductors and 13% off for the holes of nine, which were mostly too light."}, "notes": ["A carrier's mass is the harmonic mean over directions.", "The distance to the next band is the least at one k-point, among the states within 0.1 eV of the edge.", "Coordinates of k are in the reciprocal axes of the conventional cell.", "The remaining notes are on the crystal's structure and ground state.", "The gap in r²SCAN+rVV10 is typically 20 to 30% too narrow, by our tests."], "structure": {"cell": {"a": 7.038, "b": 7.274, "c": 10.139, "beta": 110.01}, "sites": [["Cs", "2e", 0.179, 0.25, 0.4148], ["Ba", "2e", 0.2822, 0.25, 0.968], ["Nb", "2e", 0.6794, 0.25, 0.7971], ["Se", "2e", 0.8618, 0.25, 0.0463], ["Se", "2e", 0.9034, 0.25, 0.6657], ["Se", "4f", 0.4596, 0.5109, 0.7454]], "relaxed_in": "r²SCAN+rVV10", "starting_structure": "a calculated one from the Alexandria database"}, "values": {"electron_mass_mₑ": 1.9, "electron_masses_by_direction_mₑ": {"along b": 0.97, "at 4° from a": 2.9, "at 4° from the normal to the ab plane": 4.4}, "electron_density_of_states_mass_mₑ": 2.7, "effective_density_of_conduction_states_at_300_K_per_cm3": 1.1e+20, "conduction_bottom_at": "Γ", "distance_to_the_next_conduction_band_eV": 0.06, "hole_mass_mₑ": 1.3, "hole_masses_by_direction_mₑ": {"along b": 0.52, "along a": 2.4, "normal to the ab plane": 46}, "hole_density_of_states_mass_mₑ": 2.4, "effective_density_of_valence_states_at_300_K_per_cm3": 9.2e+19, "valence_top_at": "zone-boundary point k = (0.5, 0, −0.5)", "distance_to_the_next_valence_band_eV": 0.08}, "ground_state": {"method": "r²SCAN+rVV10", "program": "dft", "energy_above_hull_meV_per_atom": 0, "magnetic_order": "none"}, "run_times": {"this_property": ["r²SCAN+rVV10 single point with band energies, 5 runs (14 atoms, 24 k-points): from 12 s (bands at 250 k-points) to 70 s (bands at 320 k-points) on 16 vCPUs, summing to 3.1 min.", "r²SCAN+rVV10 single point with band energies (14 atoms, 24 k-points, bands at 1 k-point): 15 s on 4 vCPUs (Intel Xeon).", "BoltzTraP2, band interpolation and Boltzmann transport (14 atoms, 8 bands, 505 irreducible k-points): 4 s on 4 vCPUs (AMD EPYC).", "Together these used 50 vCPU-minutes."]}}